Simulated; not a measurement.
{"formula": "CePd2Al3", "space_group": "P6/mmm", "property": "relaxed structure and formation energy", "method": {"name": "r²SCAN", "program": "dft", "known_error": "On alloys and other crystals with few anions or none in our tests, it missed measured formation enthalpies by 0.05 eV per atom and volumes by 1.5% on average."}, "notes": ["A learned potential took the relaxation's first steps, and DFT finished it. No distortion of lower symmetry was looked for, except any that an order of spins or orbitals brings, so the crystal may be unstable against one.", "The hull is built from a list of measured and predicted phases of these elements, in the same method. Most of those were relaxed by a learned potential and then loosely by DFT, which in a few left the potential's cell as it was.", "In our tests the cohesive energies of 22 transition metals missed by 0.4 eV per atom on average, and a compound carries its elements' errors in proportion.", "The states at the Fermi level are averaged over about 0.1 eV.", "The formation energy is relative to fcc Ce, fcc Pd (ferromagnetic in r²SCAN, unlike the real metal; the moments lower it by about 10 meV per atom) and fcc Al.", "Our list of phases has no other structure of this formula, so none was compared.", "r²SCAN leaves the 4f electron of trivalent Ce at the Fermi level, which can make an insulator a metal. A partly filled 4f shell has several states in r²SCAN, and a calculation can end in one that is up to 0.1 eV per atom above the lowest.", "r²SCAN can give a metal moments that are too large, or that the real one lacks, and can choose the wrong order.", "The moment on Ce is the spin alone, without the orbital moment, which opposes the spin and is usually larger."], "caution": "Some of these results are doubtful; see the notes after them.", "structure": {"cell": {"a": 5.443, "c": 4.237}, "sites": [["Ce", "1a", 0, 0, 0], ["Pd", "2c", "1/3", "2/3", 0], ["Al", "3g", 0.5, 0, 0.5]], "relaxed_in": "r²SCAN", "before_relaxation": {"source": "a measured one from the Crystallography Open Database", "space_group": "P6/mmm", "cell": {"a": 5.452, "c": 4.213}, "sites": [["Ce", "1a", 0, 0, 0], ["Pd", "2c", "1/3", "2/3", 0], ["Al", "3g", 0.5, 0, 0.5]]}}, "values": {"formation_energy_eV_per_atom": -0.862, "energy_above_hull_meV_per_atom": 0, "cohesive_energy_eV_per_atom": 4.69, "band_gap_eV": 0.0, "states_at_fermi_level_per_eV_per_atom": 0.59, "unenhanced_sommerfeld_coefficient_mJ_per_K2_per_mol_of_atoms": 1.38, "density_g_per_cm3": 6.63, "volume_Å3_per_atom": 18.12, "magnetic_order": "antiferromagnetic", "kind_of_order_is_decided_in_this_method": true, "net_moment_μB_per_formula_unit": 0.0, "dimensions_of_bonding": 3, "is_polar": false, "nearest_neighbours_Å": {"Pd–Al": 2.64, "Ce–Pd": 3.14}, "neighbours": {"Ce": "6 Pd at 3.14 Å and 12 Al at 3.45 Å", "Pd": "6 Al at 2.64 Å, 3 Ce at 3.14 Å and 3 Pd at 3.14 Å", "Al": "4 Pd at 2.64 Å, 4 Al at 2.72 Å and 4 Ce at 3.45 Å [icosahedron]"}, "lowest_mixture_of_other_formulas": [{"formula": "CePdAl3", "space_group": "Cmcm", "share_of_atoms": 0.417, "formation_energy_eV_per_atom": -0.718, "structure_is_by_analogy": true}, {"formula": "CePd2Al2", "space_group": "P4/nmm", "share_of_atoms": 0.417, "formation_energy_eV_per_atom": -0.856, "structure_is_from": "the Materials Project"}, {"formula": "PdAl", "space_group": "P2_13", "share_of_atoms": 0.167, "formation_energy_eV_per_atom": -0.926, "structure_is_from": "the Materials Project"}], "energy_above_that_mixture_meV_per_atom": -52}, "measured": ["Measured at an unlisted temperature: a = 5.452 Å and c = 4.213 Å (Zeitschrift für Physik, B 93, 449, 1994; COD 1523461). The relaxed volume is 0.2% larger.", "The measured magnetic order is antiferromagnetic, by neutron diffraction, on an annealed polycrystal, at low temperature (Dönni et al., Zeitschrift für Physik B Condensed Matter, 1994).", "The measured ordered moment of its Ce atoms is 0.47 μB, at a low temperature, by neutron diffraction, on an annealed polycrystal (Dönni et al., Zeitschrift für Physik B Condensed Matter, 1994). In Ce the orbital moment opposes the spin and is often the larger, so the measured moment can't be compared with a calculated spin, and any nearness of the two is chance.", "The measured Néel temperature is 2.8 K (quoted by Ribeiro et al., arXiv:0709.3135, 2007).", "The measured direction of the moments is in the basal plane, on a polycrystal (quoted by Nishigori et al., “Specific heat study of non-Fermi liquid behavior in CexLa1−xPd2Al3”).", "A real order can be non-collinear, or repeat over a longer distance than any of the few arrangements that are calculated.", "An ordered moment that is measured by neutrons includes the orbital part, and in an antiferromagnet is lowered by zero-point fluctuations of the spins, while a calculated one is the spin within a sphere.", "Measured: Sommerfeld coefficient 63.3 mJ/(K²·mol of atoms).", "Measured: band gap 0 eV (a metal, no gap).", "Measured: volume 18.08 Å³/atom (diffraction)."], "notes_on_the_results": {"notes": ["One compound that might be among its lowest competing phases, CePdAl (from the Materials Project, space group Pmmn, with 42 atoms in its primitive cell), went uncalculated, so the energy above the hull may be too low.", "The relaxed crystal is itself among the listed phases, one from the Materials Project, and the Materials Project or the COD lists a sample in its space group."]}, "run_times": {"relaxation_and_ground_state": ["r²SCAN single point, 7 runs: from 12 s (6 atoms, 576 k-points, light settings) to 4.3 min (6 atoms, 972 k-points, spin-polarised) on 4 vCPUs (AMD EPYC), summing to 7.0 min.", "r²SCAN single point, 5 runs (12 atoms, spin-polarised): from 30 s to 98 s (both of those: 384 k-points, light settings) on 16 vCPUs (AMD EPYC), summing to 5.2 min.", "r²SCAN relaxation, 3 runs (spin-polarised, 4 steps): from 27 s (6 atoms, 441 k-points) to 1.8 min (12 atoms, 500 k-points) on 16 vCPUs (AMD EPYC), summing to 3.4 min.", "r²SCAN single point with band energies (12 atoms, 500 k-points, bands at 182 k-points, spin-polarised): 57 s on 16 vCPUs (AMD EPYC).", "Together these used 3.0 vCPU-hours."]}}